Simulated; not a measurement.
{"formula": "NpAsSe", "space_group": "P2_1/m", "property": "altermagnetism and spin splitting", "method": {"name": "r²SCAN", "program": "dft", "known_error": "Its classing of a given order agreed with a second analysis for all 137 antiferromagnets in our tests, so it is as sure as the calculated order and structure."}, "notes": ["These values belong to the calculated collinear order, which may well not be the real one, and another order would have others.", "The values leave out spin–orbit coupling.", "The remaining notes are on the crystal's structure and ground state.", "A partly filled 5f shell has several states in r²SCAN, and a calculation can end in one that is up to 0.1 eV per atom above the lowest, with another gap and another ranking of the magnetic orders. In our tests, r²SCAN's volumes for metals with moments on uranium, plutonium or americium ran from 6% too small to 15% too large. An order of the 5f electrons can distort a crystal far more here than it really does: in our tests it strained a cubic one by 3.5%.", "The moments on neptunium are the spins alone, without the orbital moment, which opposes the spin and is usually as large or larger. The real moments on neptunium, and their order, may be quite different, and in many such metals they vanish.", "DFT can miss strong correlation in the 5f bands of neptunium, so the real states at the Fermi level may be quite different.", "r²SCAN can give a metal moments that are too large, or that the real one lacks, and can choose the wrong order."], "caution": "The crystal's structure or ground state is in some doubt; see the notes after the results.", "structure": {"cell": {"a": 4.043, "b": 4.006, "c": 8.764, "beta": 90.87}, "sites": [["Np", "2e", 0.2379, 0.25, 0.2767], ["As", "2e", 0.7039, 0.25, 0.0063], ["Se", "2e", 0.2556, 0.25, 0.6294]], "relaxed_in": "r²SCAN", "starting_structure": "a calculated one from the Materials Project"}, "values": {"is_altermagnet": false, "largest_spin_moment_within_a_sphere_μB": 3.68}, "ground_state": {"method": "r²SCAN", "program": "dft", "energy_above_hull_meV_per_atom": 0, "magnetic_order": "antiferromagnetic"}, "notes_on_the_results": {"notes": ["In the calculated order, spins are parallel out to 4.04 Å, and opposed in all of the Np–Np pairs at 4.82 Å and in all at 4.85 Å. The real crystal's pattern can be another.", "It isn't an altermagnet, since an inversion takes one spin's atoms to the other's, which makes the two spins' bands the same at every k-point. None of the orders that were searched is one.", "The remaining notes are on the crystal's structure and ground state.", "The crystal's relaxation began in space group P4/nmm with 6 atoms in the primitive cell, and didn't keep that symmetry.", "Against the structure on which the magnetic orders were first compared, the lowest one's relaxation strains the crystal by up to 1.7% and shifts atoms by up to 0.19 Å.", "The ground state's bands, in r²SCAN, touch or overlap only slightly, and that functional can close a real gap."]}}